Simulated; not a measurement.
{"material": "ZrO2 with Y on 12.5% of the cation sites, Ti on 6.25% of the cation sites and compensating vacancies on 3.12% of the O sites, stress-free", "series": ["Fluorite oxides with 4 Y on cation sites, 2 Ti on cation sites and 2 anion vacancies, in a cell of 32 formula units, stress-free: the host changes", "ZrO2 with 4 X on cation sites, 2 Ti on cation sites and 2 anion vacancies, in a cell of 32 formula units, stress-free: the element X changes", "ZrO2 with 4 Y on cation sites, 2 X on cation sites and 2 anion vacancies, in a cell of 32 formula units, stress-free: the element X changes", "ZrO2 with 2n Y on cation sites, n Ti on cation sites and n anion vacancies, in a cell of 32 formula units, stress-free: the number n changes"], "method": "Plane-wave PAW DFT in our DFT code, with static nuclei, in a neutral periodic cell of 32 formula units, Zr26Y4Ti2O62. Structures were searched with the learned potential PET-MAD, which also proposed the steps, and relaxed on r²SCAN+rVV10's forces at the k-point (¼, ¼, ¼). Values in r²SCAN, PBEsol and LDA are each relaxed again in that functional, on its own lattice, and HSE06's are single points on the r²SCAN+rVV10 structures. Energies, gaps and charges are taken on four k-points that include Γ, after a search for lower electronic states, which also tries spin in the main method, and in the others if the gap is narrow. A gap is between the last filled and the first empty level there, a defect's included. The smooth cutoff is centred at 570 eV, or 510 eV in HSE06. The cell's edges are free and its angles held. The polar phase's long axis is a, its polar and spacer layers alternate along b, and its polar axis is c. Space groups are those of the pure oxides. The starting state was tested for a plateau by relaxing its atoms further, towards 0.001 eV/Å, and then its cell if they moved, and any fall of over 0.5 meV per formula unit was kept. The reversed states and any minimum on a route weren't tested so. The cations are in one fixed quasi-random arrangement. Coordinations are Hoppe's effective ones, with their weighted bond lengths. The dopants' and vacancies' sites aren't searched again in the reversed state, so it can differ in energy. Uniform reversal is a climbing elastic band on which the rows of anions along c are held in step, as is the ions' net shift along a and b. The atoms are otherwise free. A barrier is its top over the starting state. That top wasn't tested for a second unstable direction, so a lower way may lie beside it. The polarisation is half the charge that a reversal moves along c, by Berry phases. Those phases, and the images' and the reversed state's energies, are at (¼, ¼, ¼). The steepest slope is the field along c at which the band's own path would run downhill throughout. Nothing is relaxed in a field, so it only estimates the intrinsic coercive field. Real films switch by nuclei and moving walls, at lower fields. The free path holds no atoms, and its barrier depends on the cell's size. It was searched with PET-MAD, on which its way between the saddles rests. The other methods have only the saddle that is highest in the main one.", "known_errors": ["The checks against measurements give mean differences, for r²SCAN+rVV10 unless another method is named. Our marks were set beforehand. A value's is in brackets, and changes between compositions or stresses have to be within 50% of their size, with 80% going the right way.", "The polarisation by the tetragonal route, against spontaneous ones inferred from Y-doped HfO2 films: 12% off on 3 values (mark 20%). This met our marks.", "That polarisation, against √3 times the remanent one of (111) HfO2 films with Ce, Y or Zr: 2.1 times as large on 5 values (mark 20%); the changes are 46% off; 2 of 2 go the right way. This missed our marks. A remanent value counts only the part of a film that is polar and switches.", "The steepest slope of a uniform reversal's energy against its polarisation, on the route where it's least, against the coercive fields along c of (111) HfO2 films with Ce, Y or Zr: 7.7 times as large on 5 values (mark 50%). This missed our marks. Films switch by nuclei and moving walls.", "Barriers have no measured values. Other dopants weren't checked, nor the effects of vacancies or strain.", "VASP's r²SCAN+rVV10 differs by 4% on 22 barriers (of 74 meV per formula unit on average).", "In undoped crystals, on 24 barriers (of 106 meV per formula unit on average), the differences from the RPA are 5% for r²SCAN+rVV10, 7% for r²SCAN, 5% for PBEsol, 9% for LDA and 12% for HSE06.", "The free path is searched twice, the second time harder, and the lower sound one is kept. ", "Our DFT code warns that the Berry phases' mesh is coarse, but 2×2×4 k-points changed 15 polarisations by 0.3% at most.", "Another quasi-random arrangement of the dopants changed 48 uniform barriers by 11% on average, and 37 meV per formula unit at most."], "doubts": ["Some of these results are doubtful; see the notes after them."], "starting_state": {"r²SCAN+rVV10": {"a_b_c_A": [5.228, 5.106, 5.112], "volume_per_cation_site_A3": 34.11, "by_element": {"Y": {"coordination": 6.9, "bond_A": 2.287, "bader_charge_e": 2.25}, "Zr": {"coordination": 6.6, "bond_A": 2.143, "bader_charge_e": 2.68}, "Ti": {"coordination": 5.3, "bond_A": 1.955, "bader_charge_e": 2.33}, "O": {"coordination": 3.3, "bond_A": 2.137, "bader_charge_e": -1.34}}, "mean_anion_shifts_from_fluorite_A": {"tetragonal_along_a": 0.268, "polar_along_c": 0.208, "antipolar_along_c": 0.192}}, "gap_eV": {"r²SCAN+rVV10": 3.39, "HSE06": 4.57}}, "uniform_reversal": {"by the tetragonal structure": {"motion": "The threefold oxygens go back through their fluorite sites, and the same layers end polar.", "no_band_to_a_reversed_state": "In r²SCAN+rVV10 the reversed state relaxed to a structure nearer to the tetragonal phase. It ended 0.20 Å rms from the pure tetragonal phase, with 0 atoms over 0.7 Å from its sites, and 11% of the way to the polar phase.", "r²SCAN+rVV10": {"tetragonal_minimum": "a distorted one, in which only 67% of the Hf and Zr that could have eight bonds keep them", "anions'_mean_travel_against_the_cations_A": 0.208, "effective_charge_of_an_anion_over_that_travel_e": -2.0, "images": {"charge_switched_uC_per_cm2": [0.0, 6.7, 16.2, 21.3, 28.3, 33.2, 37.7], "energy_meV_per_formula_unit": [0.0, 15.6, 23.1, 20.7, 11.2, -3.8, -14.6], "largest_force_left_eV_per_A": 0.03}}, "top": {"r²SCAN+rVV10": {"a_b_c_A": [5.194, 5.124, 5.117], "volume_per_cation_site_A3": 34.04, "by_element": {"Y": {"coordination": 7.2, "bond_A": 2.297, "bader_charge_e": 2.26}, "Zr": {"coordination": 6.5, "bond_A": 2.144, "bader_charge_e": 2.69}, "Ti": {"coordination": 4.5, "bond_A": 1.905, "bader_charge_e": 2.31}, "O": {"coordination": 3.2, "bond_A": 2.135, "bader_charge_e": -1.35}}, "mean_anion_shifts_from_fluorite_A": {"tetragonal_along_a": 0.216, "polar_along_c": 0.109, "antipolar_along_c": 0.068}}, "gap_eV": {"r²SCAN+rVV10": 3.37, "HSE06": 4.54}}}, "with the layers changing roles": {"motion": "The spacer layers turn polar as the polar ones turn into spacers. Halfway is the Pbcn structure, or the tetragonal one where the antipolar shift vanishes.", "no_band_to_a_reversed_state": "In r²SCAN+rVV10 the reversed state relaxed to a structure nearer to the tetragonal phase. It ended 0.20 Å rms from the pure tetragonal phase, with 0 atoms over 0.7 Å from its sites, and 11% of the way to the polar phase."}, "across the cation planes": {"motion": "The threefold oxygens go on through a plane of cations, by the Pbcm structure. That moves charge the opposite way to the other two routes.", "barrier_meV_per_formula_unit": {"r²SCAN+rVV10": 134.6, "r²SCAN": 135.8, "PBEsol": 130.9, "LDA": 141.5, "HSE06": 145.1}, "polarisation_uC_per_cm2": {"r²SCAN+rVV10": 70.5, "r²SCAN": 70.9, "PBEsol": 70.3, "LDA": 71.9}, "steepest_slope_as_a_field_there_and_back_MV_per_cm": {"r²SCAN+rVV10": [15.3, 20.9], "r²SCAN": [15.3, 20.6], "PBEsol": [15.0, 20.8], "LDA": [16.6, 22.5]}, "reversed_state's_energy_meV_per_formula_unit": {"r²SCAN+rVV10": 39.3, "r²SCAN": 36.9, "PBEsol": 35.3, "LDA": 39.6}, "r²SCAN+rVV10": {"anions'_mean_travel_against_the_cations_A": 0.779, "effective_charge_of_an_anion_over_that_travel_e": -1.99, "images": {"charge_switched_uC_per_cm2": [0.0, 6.9, 14.0, 24.7, 37.8, 51.9, 67.5, 83.6, 92.8, 104.5, 117.0, 129.7, 135.5, 141.1], "energy_meV_per_formula_unit": [0.0, 12.2, 34.4, 58.0, 94.5, 120.9, 131.8, 134.7, 132.5, 122.5, 102.0, 79.4, 54.5, 39.3], "largest_force_left_eV_per_A": 0.04}}, "top": {"r²SCAN+rVV10": {"a_b_c_A": [5.269, 5.046, 5.124], "volume_per_cation_site_A3": 34.06, "by_element": {"Y": {"coordination": 6.6, "bond_A": 2.284, "bader_charge_e": 2.25}, "Zr": {"coordination": 6.1, "bond_A": 2.127, "bader_charge_e": 2.67}, "Ti": {"coordination": 4.6, "bond_A": 1.888, "bader_charge_e": 2.28}, "O": {"coordination": 3.0, "bond_A": 2.108, "bader_charge_e": -1.34}}, "mean_anion_shifts_from_fluorite_A": {"tetragonal_along_a": 0.304, "polar_along_c": 0.665, "antipolar_along_c": 0.662}}, "gap_eV": {"r²SCAN+rVV10": 3.42, "HSE06": 4.71}}}}, "lowest_free_path_found": {"search": "PET-MAD relaxed 2 paths, towards 1 reversed state. The one that was kept, by its r²SCAN+rVV10 top, began as the route across the cation planes, taken by single rows of oxygen. It has 9 high summits in PET-MAD, of which r²SCAN+rVV10 refined 1.", "barrier_meV_per_formula_unit": {"r²SCAN+rVV10": 55.8, "r²SCAN": 53.4, "PBEsol": 52.0, "LDA": 56.4, "HSE06": 54.2}, "r²SCAN+rVV10": {"barrier_eV_per_cell": 1.79, "barrier_over_the_lowest_uniform_one": 0.41, "rows_of_oxygen_at_the_top": {"under a fifth of the way": 0, "on their way": 1, "over four fifths of the way": 7}}, "top": {"r²SCAN+rVV10": {"a_b_c_A": [5.262, 5.096, 5.12], "volume_per_cation_site_A3": 34.32, "by_element": {"Y": {"coordination": 6.8, "bond_A": 2.272, "bader_charge_e": 2.25}, "Zr": {"coordination": 6.4, "bond_A": 2.137, "bader_charge_e": 2.68}, "Ti": {"coordination": 5.2, "bond_A": 1.958, "bader_charge_e": 2.32}, "O": {"coordination": 3.2, "bond_A": 2.13, "bader_charge_e": -1.34}}, "mean_anion_shifts_from_fluorite_A": {"tetragonal_along_a": 0.202, "polar_along_c": 0.971, "antipolar_along_c": 0.978}}, "gap_eV": {"r²SCAN+rVV10": 3.38, "HSE06": 4.6}}}, "changes": {"from": "ZrO2, stress-free", "the barrier to uniform reversal across the cation planes, in meV per formula unit": {"r²SCAN+rVV10": 5.5, "r²SCAN": -6.6, "PBEsol": -3.9, "LDA": 10.8, "HSE06": -18.7, "methods_agree_on_the_sign": "no"}, "the barrier on the lowest free path found, in meV per formula unit": {"r²SCAN+rVV10": 13.6, "r²SCAN": 12.6, "PBEsol": 10.4, "LDA": 18.1, "HSE06": 13.3, "methods_agree_on_the_sign": "yes", "note": "The two paths lead to different reversed states, by different routes, which the methods can rank differently. The two paths differ in kind, as only one has its rows in step at its top."}, "the polarisation that reverses across the cation planes, in μC/cm²": {"r²SCAN+rVV10": 4.0, "r²SCAN": 3.1, "PBEsol": 4.1, "LDA": 5.8, "methods_agree_on_the_sign": "yes"}}, "r²SCAN+rVV10_structure_at_the_top_across_the_cation_planes": {"cell_A": [[10.539, 0.0, 0.0], [0.0, 10.092, 0.0], [0.0, 0.0, 10.247]], "fractional_positions": {"Y": "0.0121 0.0071 0.9806; 0.5131 0.5016 0.4703; 0.4855 0.7443 0.7243; 0.7326 0.4971 0.2212", "Zr": "0.0219 0.0099 0.4779; 0.0029 0.2363 0.2341; 0.9980 0.2371 0.7349; 0.9934 0.5151 0.9633; 0.0179 0.5091 0.4771; 0.9817 0.7416 0.2121; 0.9835 0.7478 0.7100; 0.2374 0.0095 0.2124; 0.2360 0.0051 0.7170; 0.2639 0.2383 0.9572; 0.2685 0.2410 0.4888; 0.2281 0.5088 0.7117; 0.2628 0.7386 0.9602; 0.2673 0.7364 0.4687; 0.5168 0.0081 0.9635; 0.5151 0.0136 0.4635; 0.4825 0.2408 0.7212; 0.5078 0.5143 0.9721; 0.4845 0.7407 0.2226; 0.7349 0.0046 0.2144; 0.7360 0.0211 0.7274; 0.7666 0.2449 0.9809; 0.7672 0.2262 0.4627; 0.7397 0.5317 0.7248; 0.7618 0.7418 0.9822; 0.7641 0.7372 0.4598", "Ti": "0.2316 0.5494 0.2240; 0.4974 0.2080 0.2192", "O": "0.1300 0.1596 0.0997; 0.1401 0.1359 0.3532; 0.1256 0.1533 0.5980; 0.1286 0.1388 0.8431; 0.1627 0.3916 0.2449; 0.2013 0.4255 0.5064; 0.0374 0.4241 0.6833; 0.1427 0.3940 0.9413; 0.1212 0.6338 0.0969; 0.1242 0.6457 0.3444; 0.1222 0.6573 0.5937; 0.1136 0.6431 0.8443; 0.0560 0.9259 0.2268; 0.1942 0.9197 0.4925; 0.0477 0.9327 0.7098; 0.2038 0.9207 0.9994; 0.3760 0.1192 0.0981; 0.3809 0.1185 0.3432; 0.3765 0.0851 0.5994; 0.3728 0.0971 0.8474; 0.4458 0.3084 0.5229; 0.2969 0.3186 0.7269; 0.4291 0.3361 0.9440; 0.3654 0.5995 0.0959; 0.3666 0.6011 0.3407; 0.3646 0.6068 0.5968; 0.3669 0.5874 0.8450; 0.3023 0.8247 0.2338; 0.4428 0.8313 0.4695; 0.2893 0.8230 0.7492; 0.4445 0.8222 0.9680; 0.6202 0.1492 0.0982; 0.6298 0.1484 0.3383; 0.6300 0.1423 0.5947; 0.6289 0.1605 0.8523; 0.5075 0.3789 0.2431; 0.7059 0.4066 0.4420; 0.5960 0.4039 0.7276; 0.6679 0.4104 0.0231; 0.6132 0.6514 0.0956; 0.6207 0.6522 0.3409; 0.6365 0.6447 0.5936; 0.6297 0.6385 0.8513; 0.5477 0.9298 0.2208; 0.6911 0.9241 0.4564; 0.5616 0.9407 0.7569; 0.6996 0.9306 0.9942; 0.8692 0.1149 0.1008; 0.8779 0.1002 0.3405; 0.8807 0.1294 0.5995; 0.8714 0.1152 0.8447; 0.8936 0.3634 0.1382; 0.9481 0.3289 0.4245; 0.8733 0.3694 0.8609; 0.8673 0.6058 0.0946; 0.8854 0.6057 0.3463; 0.8757 0.6031 0.5934; 0.8717 0.6249 0.8448; 0.8014 0.8217 0.2266; 0.9392 0.8329 0.4810; 0.8039 0.8368 0.7214; 0.9434 0.8130 0.9994"}}, "notes_on_the_results": {"doubts": ["The cell that is listed as the polar phase is strongly distorted, and lies 26% of the way to the antipolar phase. The other energies count from it."]}, "run_times": ["tighter r²SCAN+rVV10 relaxations of the phases in our DFT code, 11 runs (94 atoms): 46 to 412 s each on 8 vCPUs (AMD EPYC, Intel Xeon).", "one route's r²SCAN+rVV10 relaxations and elastic bands in our DFT code, with starts and steps from PET-MAD, 3 runs (94 atoms): 365 to 2,556 s each on 8 vCPUs (AMD EPYC, Intel Xeon).", "a search for paths with PET-MAD, and its r²SCAN+rVV10 saddles in our DFT code, 2 runs (94 atoms): 857 to 864 s each on 16 vCPUs (AMD EPYC, Intel Xeon).", "r²SCAN+rVV10 single points in our DFT code, with a search for lower electronic states and Bader charges (94 atoms): 1,465 s on 8 vCPUs (Intel Xeon).", "the phases, bands and saddle relaxed again in r²SCAN, in our DFT code, with steps from PET-MAD (94 atoms): 1,161 s on 8 vCPUs (Intel Xeon).", "tighter r²SCAN relaxations of the phases in our DFT code (94 atoms): 466 s on 8 vCPUs (Intel Xeon).", "r²SCAN single points in our DFT code, with a search for lower electronic states (94 atoms): 490 s on 8 vCPUs (Intel Xeon).", "the phases, bands and saddle relaxed again in PBEsol, in our DFT code, with steps from PET-MAD (94 atoms): 636 s on 8 vCPUs (AMD EPYC).", "tighter PBEsol relaxations of the phases in our DFT code (94 atoms): 228 s on 8 vCPUs (Intel Xeon).", "PBEsol single points in our DFT code, with a search for lower electronic states (94 atoms): 278 s on 8 vCPUs (Intel Xeon).", "the phases, bands and saddle relaxed again in LDA, in our DFT code, with steps from PET-MAD (94 atoms): 571 s on 8 vCPUs (AMD EPYC).", "tighter LDA relaxations of the phases in our DFT code (94 atoms): 205 s on 8 vCPUs (Intel Xeon).", "LDA single points in our DFT code, with a search for lower electronic states (94 atoms): 224 s on 8 vCPUs (Intel Xeon).", "HSE06 single points in our DFT code, with a search for lower electronic states (94 atoms): 1,510 s on 16 vCPUs (AMD EPYC).", "r²SCAN+rVV10 single points in our DFT code, with a search for lower electronic states and Berry phases (94 atoms): 386 s on 16 vCPUs (AMD EPYC).", "r²SCAN single points in our DFT code, with a search for lower electronic states and Berry phases (94 atoms): 648 s on 8 vCPUs (Intel Xeon).", "PBEsol single points in our DFT code, with a search for lower electronic states and Berry phases (94 atoms): 185 s on 8 vCPUs (Intel Xeon).", "LDA single points in our DFT code, with a search for lower electronic states and Berry phases (94 atoms): 285 s on 8 vCPUs (Intel Xeon).", "r²SCAN+rVV10 single points in our DFT code, with a search for lower electronic states (94 atoms): 300 s on 16 vCPUs (Intel Xeon)."]}